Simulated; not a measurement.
{"title": "Co-reactant's ligand exchange, on amorphous SiO₂ with 4.1 OH per nm²: first SiH₃Me binds at O–H and loses H as H₂; and in this step H₂O replaces the grafted group's H with OH, releasing H₂", "sort": "co-reactant's ligand exchange", "process": "Steps of this sort occur in a co-reactant's half-cycle of atomic layer deposition. These molecules and this surface are one of many combinations that were calculated for comparison, and need not be a working process.", "equation": "O–SiH₂Me* + H₂O → O–SiHMe(OH)* + H₂", "notation": "A star marks what is bound to the surface. The atoms before a grafted atom count the surface's hydrogens that its ligands have taken, and it may be bonded to more. Me is methyl.", "surface": "amorphous SiO₂ with 4.1 OH per nm², carrying the product of O–H* + SiH₃Me → O–SiH₂Me* + H₂. Its Si atom is bonded to one O of the face's own", "molecules": ["SiH₃Me, methylsilane", "H₂O, water", "H₂, hydrogen"], "series": [{"series": "on several surfaces: first SiH₃Me binds at X–H and loses H as H₂; and in this step H₂O replaces the grafted group's H with OH, releasing H₂", "what_changes": "the surface", "here": "amorphous SiO₂ with 4.1 OH per nm²"}, {"series": "on amorphous SiO₂ with 4.1 OH per nm²: first SiMeL₃ binds at O–H and loses L as HL; and in this step H₂O replaces the grafted group's L with OH, releasing HL", "what_changes": "the ligand L", "here": "H"}, {"series": "on amorphous SiO₂ with 4.1 OH per nm²: first a precursor of Si binds at O–H and loses H as H₂; and in this step H₂O replaces the grafted group's H with OH, releasing H₂", "what_changes": "the rest of the precursor", "here": "SiH₃Me"}], "method": {"slab": "The slab was cut from a glass that the learned potential PET-MAD-S 1.6 quenched from the melt, and that r²SCAN+rVV10 relaxed to zero stress. Its lower part is held, and the cut bonds there are capped with H or OH. That potential chose which silanols to condense, and annealed the top, and r²SCAN+rVV10 then chose among several forms. This is one patch of 1.5 nm² of one glass, whose sites differ from each other and from other patches'. It has strained small rings, and hollows about 5 Å deep. For this record DFT relaxed all but the 34 held atoms of the slab's 107 (Si₃₀CH₁₆O₆₀), in a periodic cell of 12.05 by 12.04 Å at 91° (1.45 nm²) that is 27.5 Å high. Any DFT that went into making the slab beforehand, as for its lattice constants, was done in our DFT code, another plane-wave PAW code.", "dft": "Plane-wave PAW DFT in VASP 6.6.1, with a cutoff of 500 eV, the Γ point alone, Gaussian smearing of 0.01 eV and a dipole correction. Each gas is one molecule in a box, at the same cutoff. The PAW datasets are VASP's C_GW_new, H_GW, O_GW_new and Si, whose projectors are applied in real space on slabs. Structures were converged on r²SCAN+rVV10's own forces, to 0.03 eV/Å unless a doubt says otherwise, by our optimiser, in which a learned potential only chooses the next point. Each energy is then a single point from a fresh start, with its total moment held at a whole number. Where a closed shell on a slab had orbitals that polarise easily, or a narrow gap, a start with opposed moments was tried too, and a triplet if that won, if the gap was narrow or, in r²SCAN+rVV10, if one atom had filled and empty levels close together. A molecule with a small gap was tried at other total moments. Other methods began from r²SCAN+rVV10's moments, and on a slab kept an open shell's total. The lowest state is given, and that search can miss a lower one. The values in HSE06-D3(BJ), rev-vdW-DF2 and RPBE are such single points on r²SCAN+rVV10's structures, and not those methods' own minima or saddles. RPBE has no dispersion term, so can put a state that dispersion binds, as it does a large adsorbed molecule, far too high. Short launches in RPBE start each run, seed its spins, and print the charges of r²SCAN+rVV10's orbitals, which they then hold still. Their energies and forces, of which VASP can warn, aren't used.", "search": "Paths were searched with the potential PET-MAD (PET-MAD-S 1.6, learned from r²SCAN without spin), with D3(BJ) added. From 4 choices of reacting atoms it relaxed 218 poses with the bonds half made, tried to climb from 32 of them to saddles, and drove the bonds from 20 other starts, and found 52 paths, repeats included. The choices were of these sorts: at the grafted Si, with the molecule's hydrogen going straight to the H; at the grafted Si, with the molecule's proton passed on by an OH bonded to one Si. A second learned potential made 188 further searches for saddles and relaxed 200 poses of the adsorbed gas. The path that is given began as the second potential's proposal. 6 of the lowest paths were then tried in DFT. The record gives one that runs downhill from the gas if there is one, and otherwise the lowest, preferring those without side reactions. Each saddle has a negative curvature in DFT, and was followed down on both sides. A lower path, or another reaction altogether, may exist. Any barrier between the gas and the path's start wasn't searched for in DFT.", "clusters": "A value “on a cluster” is the slab's in HSE06-D3(BJ), plus the named method's less HSE06-D3(BJ)'s on CH12O3Si2, which is cut from each structure around the reacting atoms, with H on its 4 cut bonds. A gas is its own cluster. Those runs are PySCF's, all-electron and scalar-relativistic (X2C), with density fitting and no counterpoise correction. The functionals are in x2c-TZVPPall with added diffuse functions, and the VV10 and rVV10 terms are evaluated on densities that were converged without them. CCSD(T) is on restricted Hartree–Fock orbitals in x2c-TZVPPall, with a frozen core, and without the empty natural orbitals that MP2 and HSE06 hardly fill. MP2 adds those orbitals and the step to x2c-QZVPPall with diffuse functions, without extrapolating. Whatever the cluster leaves out, such as most of a molecule's binding by dispersion, stays the hybrid's. As a test of the cut, the change from r²SCAN+rVV10 to HSE06-D3(BJ) in the barrier differs by 0.02 eV between cluster and slab, or 2% of that value. In six other cases, ωB97M-V's values on a cluster lay a mean 0.07 eV (6%) from its values on the whole slab in our DFT code, mostly binding more, and 0.19 eV (25%) for one adsorption.", "zero_point_terms": "They are harmonic, from the vibrations of 14 atoms at and around the reacting bonds, with all the others held. Each is for r²SCAN+rVV10's own states, and needn't suit a method whose value is between others. DFT's are from central differences of 0.03 Å, which soften the turning of an X–H, so that a free H₂'s or HF's reads up to about 200i cm⁻¹. "}, "known_errors": ["This sort of step missed our check against measurements. Against 4 measured apparent activation energies, of silanes with silica's OH and of water with Al–CH₃, with zero-point terms added, r²SCAN+rVV10 was off by 0.27 eV on average (31% of their mean size), and too low in 2. On the same structures the error was 0.26 eV (30%) in HSE06-D3(BJ), 0.28 eV (33%) in rev-vdW-DF2, 0.48 eV (56%) in RPBE. Of 5 differences over 0.3 eV between those cases, r²SCAN+rVV10 had the right sign in 3, and was off by 0.45 eV (55%) on average. One reference was measured in supercritical CO₂, and one is our slope through two measured rates. No barrier of a metal precursor, or on a nitride, was checked. As a rough test of energies, one molecule's ligand exchanges in r²SCAN+rVV10 released this share of a whole cycle's measured heat, which includes the film's condensation: 72% for Al₂O₃. These checks, and any counts of repeated searches, are from calculations in our DFT code, another code. On our DFT code's structures for 81 cases, VASP's barriers and energies differed from that code's by a mean 0.016 eV in r²SCAN+rVV10 (1.4% of their mean size), by 0.009 eV or less in HSE06-D3(BJ) and RPBE (under 1%), and by 0.031 eV in rev-vdW-DF2 (3%). In the 38 quickest of 64 cases that were repeated whole, r²SCAN+rVV10's values differed by a median 0.013 eV (1%). But three of those searches ended with another path or site, and had values up to fourfold, or 1.5 eV, apart.", "In 97 random steps of this kind, searched with one potential, a second search with twice the tries found a path more than 0.1 eV lower, or one with no barrier, in 16, where barriers averaged 0.9 eV. Three slower ones hadn't ended, and neither search can find a mechanism that wasn't among its routes.", "In our DFT code, a finer k-mesh moved barriers and reaction energies by under 0.01 eV on average (under 1%), and by 0.17 eV at most.", "Energies are electronic ones, extrapolated to no smearing, with no zero-point, thermal or entropy terms and no spin–orbit coupling. They hold for this slab and coverage, and the slab's size wasn't varied for this case."], "reacting_bonds": {"site_and_mechanism": "at the grafted Si, with the molecule's proton passed on by an OH bonded to one Si", "bonds_to_form": ["Si101–O108", "H109–O99", "H100–H103"], "bonds_to_break": ["O108–H109", "O99–H100", "Si101–H103"]}, "outcome": "One saddle was found on the path.", "values": [{"quantity": "barrier", "definition": "The energy of the saddle less that of the adsorbed complex. The path itself starts 0.39 eV above the latter, and no barrier between those two was calculated.", "eV": {"r²SCAN+rVV10": 1.2, "CCSD(T) on a cluster": 1.51, "HSE06-D3(BJ)": 1.32, "rev-vdW-DF2": 1.23, "RPBE": 1.43, "ωB97M-V on a cluster": 1.45}, "agreement": "The slab's 3 methods with dispersion span 0.12 eV, or 10% of r²SCAN+rVV10's value.", "zero_point_term_to_add_eV": {"r²SCAN+rVV10": -0.09}}, {"quantity": "saddle's energy from the gas", "definition": "The energy of the saddle less that of the reactants apart. It's negative where the saddle lies below the gas's level.", "eV": {"r²SCAN+rVV10": 0.51, "CCSD(T) on a cluster": 0.92, "HSE06-D3(BJ)": 0.69, "rev-vdW-DF2": 0.58, "RPBE": 1.17, "ωB97M-V on a cluster": 0.83}, "agreement": "The slab's 3 methods with dispersion agree on the sign, and span 0.18 eV, or 35% of r²SCAN+rVV10's value. RPBE, without dispersion, has the same sign as r²SCAN+rVV10.", "zero_point_term_to_add_eV": {"r²SCAN+rVV10": 0.03}}, {"quantity": "reverse barrier", "definition": "The energy of the saddle less that of the path's end.", "eV": {"r²SCAN+rVV10": 1.84, "CCSD(T) on a cluster": 2.17, "HSE06-D3(BJ)": 1.86, "rev-vdW-DF2": 1.83, "RPBE": 2.21, "ωB97M-V on a cluster": 2.08}, "agreement": "The slab's 3 methods with dispersion span 0.03 eV, or 2% of r²SCAN+rVV10's value.", "zero_point_term_to_add_eV": {"r²SCAN+rVV10": 0.09}}, {"quantity": "adsorption energy", "definition": "The energy of the adsorbed complex less that of the reactants apart. It's negative where the gas binds, before it reacts. Only places near the reacting sites were searched.", "eV": {"r²SCAN+rVV10": -0.7, "CCSD(T) on a cluster": -0.59, "HSE06-D3(BJ)": -0.63, "rev-vdW-DF2": -0.65, "RPBE": -0.26, "ωB97M-V on a cluster": -0.61}, "agreement": "The slab's 3 methods with dispersion agree on the sign, and span 0.07 eV, or 10% of r²SCAN+rVV10's value. RPBE, without dispersion, has the same sign as r²SCAN+rVV10.", "zero_point_term_to_add_eV": {"r²SCAN+rVV10": 0.11}}, {"quantity": "reaction energy", "definition": "The energy of the products apart less that of the reactants apart. It's negative where the step releases energy. The surface after was relaxed from this path's end, and may not be in its lowest form.", "eV": {"r²SCAN+rVV10": -1.3, "CCSD(T) on a cluster": -1.21, "HSE06-D3(BJ)": -1.12, "rev-vdW-DF2": -1.21, "RPBE": -1.04, "ωB97M-V on a cluster": -1.21}, "agreement": "The slab's 3 methods with dispersion agree on the sign, and span 0.18 eV, or 14% of r²SCAN+rVV10's value. RPBE, without dispersion, has the same sign as r²SCAN+rVV10.", "zero_point_term_to_add_eV": {"r²SCAN+rVV10": -0.1}}, {"quantity": "reaction energy to the lowest product found", "definition": "The same equation's energy, to the lowest product of a separate search over sites and conformers, which a learned potential proposed and DFT relaxed. No path to that product was calculated. This case's series take this value. Its route or site, before it relaxed: at the grafted Si, with the molecule's proton passed on by an OH bonded to one Si. In it O99 is bonded to H109 and Si79; Si101 is bonded to H103, O92, O108 and C104; O108 is bonded to H110 and Si101; H109 is bonded to O99. It's the lower of the two in r²SCAN+rVV10, but in RPBE the product of the plain reaction energy lies lower.", "eV": {"r²SCAN+rVV10": -1.37, "HSE06-D3(BJ)": -1.21, "rev-vdW-DF2": -1.29, "RPBE": -0.97}, "agreement": "The slab's 3 methods with dispersion agree on the sign, and span 0.16 eV, or 12% of r²SCAN+rVV10's value. RPBE, without dispersion, has the same sign as r²SCAN+rVV10."}, {"quantity": "reaction energy before anything leaves", "definition": "The energy of the path's end less that of the reactants apart.", "eV": {"r²SCAN+rVV10": -1.34, "CCSD(T) on a cluster": -1.25, "HSE06-D3(BJ)": -1.17, "rev-vdW-DF2": -1.25, "RPBE": -1.04, "ωB97M-V on a cluster": -1.24}, "agreement": "The slab's 3 methods with dispersion agree on the sign, and span 0.17 eV, or 13% of r²SCAN+rVV10's value. RPBE, without dispersion, has the same sign as r²SCAN+rVV10.", "zero_point_term_to_add_eV": {"r²SCAN+rVV10": -0.06}}, {"quantity": "desorption energy of what leaves", "definition": "The energy of the products apart less that of the path's end. It includes the surface's relaxation afterwards, and no barrier to it was searched for.", "eV": {"r²SCAN+rVV10": 0.03, "CCSD(T) on a cluster": 0.04, "HSE06-D3(BJ)": 0.05, "rev-vdW-DF2": 0.04, "RPBE": 0.0, "ωB97M-V on a cluster": 0.04}, "agreement": "The slab's 3 methods with dispersion agree on the sign, and span 0.02 eV.", "zero_point_term_to_add_eV": {"r²SCAN+rVV10": -0.04}}], "rate_constants": {"about": "log₁₀ of rates in s⁻¹ over one saddle at one site, by harmonic transition-state theory. Each takes its method's energies, and r²SCAN+rVV10's quantum vibrations of the atoms that the zero-point terms cover, with those under 50 cm⁻¹ raised to that. The spread is that of the methods with dispersion. It isn't the whole error, since tunnelling, other paths, anharmonic motion and the other atoms' entropy are left out. None is given where a barrier is too low for the theory, or from a molecule that the method binds by under 3kT. They haven't been checked against measurements, and aren't rates of growth or etching.", "tables": [{"of": "From the gas over the saddle. It's for a free site and an ideal gas at 1 Torr, and holds while adsorbed molecules mostly desorb again. None is given where they would mostly fill the site.", "rates": [{"celsius": 100, "log10_per_second": {"r²SCAN+rVV10": -5.9, "CCSD(T) on a cluster": -11.5, "HSE06-D3(BJ)": -8.3, "rev-vdW-DF2": -6.9, "RPBE": -14.8, "ωB97M-V on a cluster": -10.3}, "spread_in_decades": 5.6}, {"celsius": 200, "log10_per_second": {"r²SCAN+rVV10": -4.6, "CCSD(T) on a cluster": -9.1, "HSE06-D3(BJ)": -6.5, "rev-vdW-DF2": -5.4, "RPBE": -11.7, "ωB97M-V on a cluster": -8.1}, "spread_in_decades": 4.5}, {"celsius": 300, "log10_per_second": {"r²SCAN+rVV10": -3.8, "CCSD(T) on a cluster": -7.4, "HSE06-D3(BJ)": -5.4, "rev-vdW-DF2": -4.4, "RPBE": -9.6, "ωB97M-V on a cluster": -6.7}, "spread_in_decades": 3.6}, {"celsius": 400, "log10_per_second": {"r²SCAN+rVV10": -3.2, "CCSD(T) on a cluster": -6.3, "HSE06-D3(BJ)": -4.5, "rev-vdW-DF2": -3.7, "RPBE": -8.2, "ωB97M-V on a cluster": -5.6}, "spread_in_decades": 3.1}]}, {"of": "From the adsorbed complex over the saddle. The molecule can desorb instead, so this doesn't rank gases by how readily they react.", "rates": [{"celsius": 100, "log10_per_second": {"r²SCAN+rVV10": -3.7, "CCSD(T) on a cluster": -7.9, "HSE06-D3(BJ)": -5.3, "rev-vdW-DF2": -4.1, "RPBE": -6.8, "ωB97M-V on a cluster": -7.0}, "spread_in_decades": 4.2}, {"celsius": 200, "log10_per_second": {"r²SCAN+rVV10": -0.7, "CCSD(T) on a cluster": -4.0, "HSE06-D3(BJ)": -1.9, "rev-vdW-DF2": -1.0, "RPBE": -3.1, "ωB97M-V on a cluster": -3.3}, "spread_in_decades": 3.3}, {"celsius": 300, "log10_per_second": {"r²SCAN+rVV10": 1.3, "CCSD(T) on a cluster": -1.5, "HSE06-D3(BJ)": 0.3, "rev-vdW-DF2": 1.0, "RPBE": null, "ωB97M-V on a cluster": -0.9}, "spread_in_decades": 2.8}, {"celsius": 400, "log10_per_second": {"r²SCAN+rVV10": 2.6, "CCSD(T) on a cluster": 0.3, "HSE06-D3(BJ)": 1.8, "rev-vdW-DF2": 2.4, "RPBE": null, "ωB97M-V on a cluster": 0.8}, "spread_in_decades": 2.3}]}]}, "notes": ["HSE06-D3(BJ)'s exact exchange is on VASP's coarser grid (PRECFOCK = Fast). "], "states": {"about": "All of these are r²SCAN+rVV10's, unless a key names another method. An atom's number is its place in the cell, and a bonded neighbour is any atom within about 1.3 times the sum of the covalent radii, which at a saddle can be a mere contact. Energies count from the surface before the step, with any arriving gas far away. An imaginary wavenumber is from DFT's curvature along a direction that the optimiser's model gave, so its size is roughly a lower limit. Stiff vibrations are the harmonic ones above 1300 cm⁻¹, of the atoms around the reacting bonds alone. A slab's gap and edges are those of the whole thin slab at its k-points, surface states and underside included, so they aren't the material's own. Where a molecule has no bound empty level, its LUMO is a state of its box. The dipole is the whole cell's, and is positive where its positive end is on top. Bader's charges are from VASP's smooth valence density, in basins that critic2 found, and in tests lay up to 0.23 e from those of our DFT code (about 6% of Si's, and 10% of H's). ", "in_order": [{"state": "the surface before the step", "is": "a minimum", "lengths_Å": {"H100–H103": 3.17, "O99–H100": 0.97, "Si101–H103": 1.48}, "stiff_vibrations_per_cm": [1436, 1440, 2115, 2239, 3026, 3108, 3116, 3673], "bonded_neighbours_Å": {"O99": "H100 0.97, Si79 1.63", "H100": "O99 0.97", "Si101": "H103 1.48, H102 1.50, O92 1.64, C104 1.84", "H103": "Si101 1.48"}, "bader_charges_e": {"O99": -1.45, "H100": 0.64, "Si101": 2.83, "H103": -0.65}, "gap_eV": {"r²SCAN+rVV10": 6.16, "HSE06-D3(BJ)": 7.13}, "band_edges_from_the_vacuum_eV": {"r²SCAN+rVV10": {"highest_filled": -8.16, "lowest_empty": -2.0}, "HSE06-D3(BJ)": {"highest_filled": -8.93, "lowest_empty": -1.8}}, "dipole_e_Å": -0.58}, {"state": "the arriving gas", "is": "a molecule of H₂O", "lengths_Å": {"O108–H109": 0.96}, "stiff_vibrations_per_cm": [1629, 3778, 3882], "bonded_neighbours_Å": {"O108": "H109 0.96, H110 0.96", "H109": "O108 0.96"}, "bader_charges_e": {"O108": -1.25, "H109": 0.62}, "homo_lumo_gap_eV": {"r²SCAN+rVV10": 7.19, "HSE06-D3(BJ)": 7.95}}, {"state": "the adsorbed complex", "is": "a minimum off the path, the lowest that was found with the gas whole, which may lie at another site", "energy_eV": -0.7, "lengths_Å": {"O108–H109": 0.96, "O108–H100": 1.63, "H110–O92": 1.95}, "bonded_neighbours_Å": {"O92": "Si71 1.62, Si101 1.67", "H100": "O99 1.00", "O108": "H109 0.96, H110 0.97", "H109": "O108 0.96", "H110": "O108 0.97"}, "bader_charges_e": {"O92": -1.63, "H100": 0.71, "O108": -1.28, "H109": 0.64, "H110": 0.66, "sum over the atoms from the gas": 0.02}, "gap_eV": {"r²SCAN+rVV10": 6.11, "HSE06-D3(BJ)": 7.08}, "dipole_e_Å": -0.71}, {"state": "the path's start", "is": "a minimum", "energy_eV": -0.31, "lengths_Å": {"Si101–O108": 3.21, "H109–O99": 2.01, "H100–H103": 1.84, "O108–H109": 0.97, "O99–H100": 0.97, "Si101–H103": 1.49}}, {"state": "the saddle", "is": "a saddle", "energy_eV": 0.51, "lengths_Å": {"Si101–O108": 1.79, "H109–O99": 1.43, "H100–H103": 1.03, "O108–H109": 1.05, "O99–H100": 1.19, "Si101–H103": 1.74}, "angles_deg": {"H109–O108–Si101": 113, "H103–Si101–O108": 80, "O108–H109–O99": 155, "H100–O99–H109": 78, "O99–H100–H103": 161, "Si101–H103–H100": 118}, "imaginary_wavenumber_per_cm": 803, "bonded_neighbours_Å": {"O99": "H100 1.19, Si79 1.60", "H100": "O99 1.19", "Si101": "H102 1.48, H103 1.74, O92 1.72, O108 1.79, C104 1.85", "H103": "Si101 1.74", "O108": "H110 0.99, H109 1.05, Si101 1.79", "H109": "O108 1.05"}, "bader_charges_e": {"O99": -1.46, "H100": 0.48, "Si101": 2.91, "H103": -0.54, "O108": -1.49, "H109": 0.71}, "gap_eV": {"r²SCAN+rVV10": 5.0, "HSE06-D3(BJ)": 5.79}, "dipole_e_Å": -0.35}, {"state": "the path's end", "is": "a minimum", "energy_eV": -1.34, "lengths_Å": {"Si101–O108": 1.65, "H109–O99": 0.98, "H100–H103": 0.75, "O108–H109": 1.72, "O99–H100": 2.79, "Si101–H103": 5.28}, "bonded_neighbours_Å": {"O99": "H109 0.98, Si79 1.60", "H100": "H103 0.75", "Si101": "H102 1.47, O92 1.65, O108 1.65, C104 1.84", "H103": "H100 0.75", "O108": "H110 0.98, Si101 1.65", "H109": "O99 0.98"}, "bader_charges_e": {"O99": -1.52, "H100": 0.03, "Si101": 2.98, "H103": -0.04, "O108": -1.52, "H109": 0.71}, "gap_eV": {"r²SCAN+rVV10": 6.06, "HSE06-D3(BJ)": 6.97}, "dipole_e_Å": -0.32}, {"state": "the surface after the step", "is": "a minimum", "lengths_Å": {"Si101–O108": 1.65, "H109–O99": 0.98, "O108–H109": 1.74}, "stiff_vibrations_per_cm": [1440, 1443, 2271, 3024, 3106, 3114, 3403, 3470], "bonded_neighbours_Å": {"O99": "H109 0.98, Si79 1.60", "Si101": "H102 1.47, O92 1.65, O108 1.65, C104 1.84", "O108": "H110 0.98, Si101 1.65", "H109": "O99 0.98"}, "bader_charges_e": {"O99": -1.52, "Si101": 2.98, "O108": -1.51, "H109": 0.71}, "gap_eV": {"r²SCAN+rVV10": 6.05, "HSE06-D3(BJ)": 6.96}, "band_edges_from_the_vacuum_eV": {"r²SCAN+rVV10": {"highest_filled": -7.7, "lowest_empty": -1.65}, "HSE06-D3(BJ)": {"highest_filled": -8.41, "lowest_empty": -1.45}}, "dipole_e_Å": -0.3}, {"state": "the leaving gas", "is": "a molecule of H₂", "lengths_Å": {"H100–H103": 0.74}, "stiff_vibrations_per_cm": [4377], "bonded_neighbours_Å": {"H100": "H103 0.74", "H103": "H100 0.74"}, "bader_charges_e": {"H100": -0.03, "H103": 0.03}, "homo_lumo_gap_eV": {"r²SCAN+rVV10": 10.86, "HSE06-D3(BJ)": 11.46}}]}, "structures": {"about": "Positions in Å of the reacting groups and the atoms that hold them, with the vacuum along +z. The slab is periodic in its plane, so two bonded atoms may be printed a cell apart. The minima and saddles are r²SCAN+rVV10's.", "the path's start": "Si79 11.22 6.55 14.87; O92 11.19 0.83 15.79; O99 11.26 5.27 15.86; H100 11.94 4.59 15.77; Si101 12.60 1.48 16.33; H102 13.69 0.79 15.59; H103 12.69 2.91 15.92; C104 12.77 1.26 18.15; O108 10.17 3.20 17.53; H109 10.24 4.05 17.08; H110 9.32 2.85 17.23", "the saddle": "Si79 11.25 6.58 14.94; O92 11.15 0.89 15.80; O99 11.36 5.39 16.01; H100 12.25 4.66 16.29; Si101 12.08 2.26 16.25; H102 12.79 2.43 14.96; H103 12.76 3.83 16.60; C104 12.94 1.62 17.75; O108 10.57 3.18 16.56; H109 10.65 4.20 16.34; H110 9.66 2.82 16.39", "the path's end": "Si79 11.31 6.44 14.94; O92 11.22 0.78 15.79; O99 11.77 5.27 15.92; H100 12.87 6.23 18.29; Si101 11.27 1.79 17.08; H102 12.65 2.29 17.21; H103 13.08 6.38 18.99; C104 10.66 0.89 18.57; O108 10.36 3.13 16.75; H109 11.17 4.53 16.18; H110 9.39 3.00 16.66"}, "run_times": ["search for the lowest product with the learned potential PET-MAD and D3(BJ), 2 runs (109 to 110 atoms): 650 to 653 s each on 16 vCPUs (AMD EPYC).", "first guesses at the step's saddles with the learned potential PET-MAD and D3(BJ), 2 runs (109 to 110 atoms): 446 to 624 s each on 16 vCPUs (AMD EPYC).", "relaxations with a learned potential, and not DFT, 3 runs (107 to 110 atoms): 47 to 51 s each on one shared H100.", "checks of the proposed structures with the learned potential PET-MAD and D3(BJ), 3 runs (109 to 110 atoms): 41 to 264 s each on 8 vCPUs (AMD EPYC, Intel Xeon).", "search for the step's paths with the learned potential PET-MAD and D3(BJ) (110 atoms): 5,780 s on 16 vCPUs (AMD EPYC).", "searches for saddles and their ends with a learned potential, and not DFT, 3 runs (110 atoms): 34 to 125 s each on one shared H100.", "single points of a molecule or a capped cluster in HSE06-D3(BJ), ωB97M-V, r²SCAN+rVV10, in a triple-zeta basis, in PySCF, 7 runs (2 to 18 atoms): 4 to 103 s each on 8 vCPUs (AMD EPYC, Intel Xeon).", "CCSD(T) of a molecule or a capped cluster in a triple-zeta basis, with MP2 in a quadruple-zeta one, in PySCF, 7 runs (2 to 18 atoms): 6 to 258 s each on 8 vCPUs (AMD EPYC, Intel Xeon)."]}